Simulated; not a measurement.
{"formula": "Cr2MnFe", "space_group": "Pmmm", "property": "Bader charges", "method": {"name": "r²SCAN, with Bader's analysis of the density", "program": "our DFT code", "known_error": "In our tests on over 100 crystals, our DFT code's and VASP's mean charges of an element differed by 0.01 e in the median, and by about 0.3 e at most, in perchlorates, where our DFT code's match a calculation with all the electrons."}, "notes": ["Sites are numbered by element in the order of the structure's list, and are given only where an element's atoms differ by 0.05 e or more.", "A Bader charge is not an oxidation state: in a salt it's usually smaller, and in an alloy it also counts how the atoms share the space.", "Our own script averages the atoms' charges, and gives any maximum of the density on a bond between two like atoms of a non-metal or metalloid to those atoms.", "Electrons between the atoms, as in an electride, count as an atom's unless the density has a maximum there.", "The remaining notes are on the crystal's structure and ground state.", "r²SCAN puts the magnetic metals Cr, Fe and Co too low in energy beside many of their compounds, so one that has been made can seem unstable, most of all where that element is among its competing phases.", "r²SCAN can give a metal moments that are too large, or that the real one lacks, and can choose the wrong order.", "r²SCAN's large moments on Cr made several metals' volumes over 5% too large in our tests."], "structure": {"cell": {"a": 2.952, "b": 4.105, "c": 4.08}, "sites": [["Cr", "1a", 0, 0, 0], ["Cr", "1f", 0.5, 0.5, 0], ["Mn", "1d", 0.5, 0, 0.5], ["Fe", "1g", 0, 0.5, 0.5]], "relaxed_in": "r²SCAN", "starting_structure": "a calculated one from the Alexandria database"}, "values": {"mean_charges_e": {"Cr": 0.23, "Mn": 0.08, "Fe": -0.55}, "charges_of_unlike_sites_e": {"Cr1": 0.15, "Cr2": 0.32}, "mean_basin_volumes_Å3": {"Cr": 11.9, "Mn": 12.1, "Fe": 13.5}}, "ground_state": {"method": "r²SCAN", "program": "our DFT code", "energy_above_hull_meV_per_atom": 152, "magnetic_order": "ferrimagnetic"}, "run_times": {"this_property": ["Our DFT code, r²SCAN single point with Bader charges (4 atoms, 4,224 k-points, spin-polarised): 91 s on 16 vCPUs (Intel Xeon)."]}}